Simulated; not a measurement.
{"formula": "Ti5Ir6Ga", "space_group": "Immm", "property": "Bader charges", "method": {"name": "r²SCAN, with Bader's analysis of the density", "program": "our DFT code", "known_error": "In our tests on over 100 crystals, our DFT code's and VASP's mean charges of an element differed by 0.01 e in the median, and by about 0.3 e at most, in perchlorates, where our DFT code's match a calculation with all the electrons."}, "notes": ["Sites are numbered by element in the order of the structure's list, and are given only where an element's atoms differ by 0.05 e or more.", "A Bader charge is not an oxidation state: in a salt it's usually smaller, and in an alloy it also counts how the atoms share the space.", "Our own script averages the atoms' charges, and gives any maximum of the density on a bond between two like atoms of a non-metal or metalloid to those atoms.", "Electrons between the atoms, as in an electride, count as an atom's unless the density has a maximum there.", "The values leave out spin–orbit coupling.", "The remaining notes are on the crystal's structure and ground state.", "r²SCAN can give a metal moments that are too large, or that the real one lacks, and can choose the wrong order."], "values": {"mean_charges_e": {"Ti": 1.54, "Ir": -1.39, "Ga": 0.63}, "charges_of_unlike_sites_e": {"Ti1": 1.44, "Ti2": 1.6, "Ti3": 1.54}, "mean_basin_volumes_Å3": {"Ti": 8.9, "Ir": 20.2, "Ga": 10.6}}, "structure": {"cell": {"a": 4.15, "b": 6.874, "c": 12.345}, "sites": [["Ti", "2a", 0, 0, 0], ["Ti", "4i", 0, 0, 0.3262], ["Ti", "4j", 0.5, 0, 0.1524], ["Ir", "4h", 0, 0.2308, 0.5], ["Ir", "8l", 0, 0.2617, 0.1683], ["Ga", "2d", 0.5, 0, 0.5]], "relaxed_in": "r²SCAN", "starting_structure": "a calculated one from the Alexandria database"}, "ground_state": {"method": "r²SCAN", "program": "our DFT code", "energy_above_hull_meV_per_atom": 4, "magnetic_order": "antiferromagnetic"}, "run_times": {"this_property": ["Our DFT code, r²SCAN single point with Bader charges (24 atoms, 240 k-points, spin-polarised): 76 s on 16 vCPUs (AMD EPYC)."]}}